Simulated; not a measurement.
{"what": "Modifying a surface, as before an etch: added Br, on bare Si₀.₅Ge₀.₅(100), with buckled dimers (p(2×2))", "coverage": "12 Br atoms in the cell, which is 9.8 per nm², or 3/2 for each (1×1) cell of the unreconstructed face", "series": "The coverage changes, through 2, 4, 6, 8, 10, 12 and 16 in the cell.", "method": "Plane-wave PAW DFT in our DFT code, with a smooth cutoff centred on 570 eV, a Γ-centred 3×3 mesh, a dipole correction, and Gaussian smearing of 0.02 eV, extrapolated to zero. Slabs and gases were relaxed in r²SCAN+rVV10. RPBE, rev-vdW-DF2 and HSE06 are single points on the r²SCAN+rVV10 structures and lattice, and of those only rev-vdW-DF2 has dispersion. The cell keeps the untreated lattice, so a modified layer can be strained. Energies have no zero-point, thermal or spin–orbit terms, and none is a barrier. Each slab's energy had a search for lower electronic states, spin-polarised ones included (a lighter one in HSE06). Each gas is the lowest of a few shapes, in each functional's own lowest spin, which needn't be the measured ground state.", "starting_surface": "Ge₂₈H₁₆Si₂₈, over 122.5 Å². The slab was cut from the bulk crystal, with 7 atomic layers and an H-capped back. The lowest 2 layers and their H are held. The alloy is one random arrangement, with each layer half Ge and every dimer Si–Ge, whereas Ge gathers at a real face.", "search": "Basin hopping with short anneals, on the learned potentials PET-MAD-XS and PET-MAD-S (1.6), which have no spin, tried 7,827 structures, with the added atoms on the surface, in its bonds and beneath it. From the lowest, 200 more were tried on another learned potential. The lowest structures at a neighbouring coverage (after a further search) and with other added elements were also tried here, first on a learned potential. The structure shown was missed by this coverage's own search, and found by a further search from a neighbouring coverage's lowest. The surface's own atoms could move, but none was added or lost. A structure didn't count if a molecule had come off, if two like added atoms had bonded, if one lay among the held atoms, or if it stood over 6 Å above the starting top. In a rebuilt layer Si and Ge could change places, so its mean, and its step from a plain overlayer, can include that gain. DFT calculated 26 of them and relaxed 20, with PET-MAD-S choosing the optimiser's steps. The lowest in this cell needn't be the real surface's form, nor one that it can reach.", "known_errors": "This kind's check against measurements passed for structures, and missed for energies and levels. In r²SCAN+rVV10, 25 bond lengths of adatoms on metals, Si and Ge were off by a mean 1.3% (0.03 Å), and the commonest site was right in all 30 layers, though for I on Ni(100) the lowest structure was a rebuilt one, and not the measured overlayer. It overbound H, O, Cl and I on metals by a mean 12% of the bond to the free atom (0.41 eV in 14 cases, against a mark of 8%), and by 28% in the four with a halogen. On those 14, rev-vdW-DF2 erred by 12% and RPBE by 5%. They take the lowest calculated coverage, which can be below the measured one. In r²SCAN+rVV10, eight changes of a work function, ionisation energy or electron affinity were off by a mean 38% (0.51 eV, against a mark of 25%), and 11 of 12 measured signs were right. The largest error was 87% (2.6 eV), for O on diamond, where the search found a rebuilt layer that the real surface needn't have. No binding energy was checked on a semiconductor. Against nine measured enthalpies of reactions among main-group gases, the bare electronic energies were off by a mean 2% (0.16 eV) in r²SCAN+rVV10, 8% in RPBE, 5% in rev-vdW-DF2 and 2% in HSE06. Against four of tungsten's fluorides, which also lack spin–orbit coupling, r²SCAN+rVV10 overbound by a mean 7% (0.9 eV). Removal energies haven't been checked against measurements, and aren't etch rates. They can jump by several eV between coverages, with how well the hole heals. Of about 1,600 whose remaining atoms another calculation also reached, a fifth were over 10% lower with the rest in its lowest known form. RPBE's removal energies can be far below the others'. In one test each on Si, TiN and HfO₂, relaxing the slabs in RPBE at its own volume raised them by 1, 5 and 19% (up to 0.65 eV), which closed under a fifth of that difference. A second search, twice as hard and from another seed, ended over 0.05 eV a cell above or below the first in 3 of 78 plain overlayers, and in 33 of 76 rebuilt layers. Those 33 differed by a median 3% of the mean reaction energy (0.04 eV), and four by over 10%. On the same structures and one k-point, VASP differed from our DFT code by a mean 0.7% in both 173 reaction energies (0.01 eV) and 100 removal energies (0.03 eV). Lower structures can still have been missed. A rebuilt layer's shift of levels depends on the structure that its search ended in, which all the methods share. In 76 such layers a second search moved it by a mean 22% (0.24 eV) in r²SCAN+rVV10, and by up to 2 eV, with a change of sign. It moved 78 plain overlayers' shifts by a mean 4%, and seven of those by 0.05 to 0.5 eV.", "lowest_structure_in_r²SCAN+rVV10": "Back bonds broken in the cell: 12. Added atoms that lie beneath a neighbour: 0. Atoms other than H, N, O, S and halogens that lie over 1.2 Å from the starting places that they best match: 2 Ge (up to 4.1 Å) and 4 Si (up to 5.5 Å; 2 lifted by over 1.5 Å, and at most 4.7). New bonds among the surface's own atoms: 5 Ge–Ge, 2 Si–Si and 2 Ge–Si.", "reaction_energies_eV (negative is downhill)": [{"reaction": "1/2 Br₂(g) → Br(surface)", "mean_from_the_starting_surface": {"r²SCAN+rVV10": -1.8, "RPBE": -1.28, "rev-vdW-DF2": -1.62, "HSE06": -1.56}, "methods_on_its_sign": "they agree", "mean_from_10_to_12_in_the_cell": {"r²SCAN+rVV10": -1.2, "RPBE": -0.92, "rev-vdW-DF2": -1.15, "HSE06": -1.01}}, {"reaction": "Br(g) → Br(surface)", "mean_from_the_starting_surface": {"r²SCAN+rVV10": -2.97, "RPBE": -2.4, "rev-vdW-DF2": -2.86, "HSE06": -2.7}, "methods_on_its_sign": "they agree"}, {"reaction": "HBr(g) → Br(surface) + 1/2 H₂(g)", "mean_from_the_starting_surface": {"r²SCAN+rVV10": -1.27, "RPBE": -0.8, "rev-vdW-DF2": -1.18, "HSE06": -1.02}, "methods_on_its_sign": "they agree"}], "taking_off_an_atom": {"about": "The energy to take one atom of the surface into the gas, alone or with ligands from within 5 Å. PET-MAD-S ranked up to 12 unlike atoms that have enough within that reach, mostly with only their own and the nearest others, and DFT relaxed what the easiest of those left behind. That had no further search, so each value is an upper bound on its reaction's energy in this cell. A lone atom was taken from a modified site. Bonds and moves are net changes, since a like atom can drop into the hole. Only these products were tried.", "from_this_surface": [{"leaves_as": "SiBr₃(g)", "its_unpaired_electrons_in_r²SCAN+rVV10": 1, "energy_eV": {"r²SCAN+rVV10": 2.58, "RPBE": 1.46, "rev-vdW-DF2": 2.49, "HSE06": 2.11}, "methods_on_the_sign": "they agree", "bonds_cut": {"Si–Si": 1}, "its_ligands": "It had 3 of its 3 ligands already.", "atoms_tried": 3, "largest_move_of_the_rest_Å": 1.42, "with_the_rest_in_its_lowest_known_form": {"about": "Another calculation reached a lower structure of the remaining atoms, by taking SiBr₃ off the surface with added Br (12 in the cell), in another structure of that surface. Getting there from this one may take several hops, which weren't calculated.", "energy_eV": {"r²SCAN+rVV10": 2.02, "RPBE": 1.03, "rev-vdW-DF2": 1.99, "HSE06": 1.57}}}, {"leaves_as": "GeBr(g)", "its_unpaired_electrons_in_r²SCAN+rVV10": 1, "energy_eV": {"r²SCAN+rVV10": 3.15, "RPBE": 1.77, "rev-vdW-DF2": 2.8, "HSE06": 2.62}, "methods_on_the_sign": "they agree", "bonds_cut": {"Ge–Ge": 2, "Ge–Si": 2, "Si–Br": 1}, "net_bonds_gained_by_the_rest": {"Ge–Si": 2, "Si–Br": 1}, "its_ligands": "It had none of its 1 ligand, and took 1 from other atoms.", "atoms_tried": 7, "largest_move_of_the_rest_Å": 2.44}, {"leaves_as": "SiBr₄(g)", "its_unpaired_electrons_in_r²SCAN+rVV10": 0, "energy_eV": {"r²SCAN+rVV10": 1.56, "RPBE": 0.27, "rev-vdW-DF2": 1.46, "HSE06": 0.86}, "methods_on_the_sign": "they agree", "bonds_cut": {"Si–Si": 1, "Si–Br": 1}, "net_bonds_gained_by_the_rest": {"Ge–Si": 1, "Si–Br": 1}, "its_ligands": "It had 3 of its 4 ligands, and took 1 from other atoms.", "atoms_tried": 3, "largest_move_of_the_rest_Å": 2.18, "with_the_rest_in_its_lowest_known_form": {"about": "Another calculation reached a lower structure of the remaining atoms, by taking SiBr₂ off the surface with added Br (10 in the cell), in another structure of that surface. Getting there from this one may take several hops, which weren't calculated.", "energy_eV": {"r²SCAN+rVV10": 1.24, "RPBE": -0.06, "rev-vdW-DF2": 1.13, "HSE06": 0.54}}}, {"leaves_as": "GeBr₄(g)", "its_unpaired_electrons_in_r²SCAN+rVV10": 0, "energy_eV": {"r²SCAN+rVV10": 3.34, "RPBE": 1.5, "rev-vdW-DF2": 3.19, "HSE06": 2.49}, "methods_on_the_sign": "they agree", "bonds_cut": {"Ge–Ge": 2, "Ge–Si": 2, "Si–Br": 4}, "net_bonds_gained_by_the_rest": {"Ge–Si": 3, "Si–Si": 1, "Ge–Ge": -1}, "its_ligands": "It had none of its 4 ligands, and took 4 from other atoms.", "atoms_tried": 6, "largest_move_of_the_rest_Å": 3.68, "with_the_rest_in_its_lowest_known_form": {"about": "Another calculation reached a lower structure of the remaining atoms, by taking GeBr₄ off the surface with added Br (12 in the cell), in another structure of that surface. Getting there from this one may take several hops, which weren't calculated.", "energy_eV": {"r²SCAN+rVV10": 2.45, "RPBE": 0.98, "rev-vdW-DF2": 2.25, "HSE06": 1.68}}}], "from_the_starting_surface": [{"leaves_as": "Si(g)", "its_unpaired_electrons_in_r²SCAN+rVV10": 2, "energy_eV": {"r²SCAN+rVV10": 5.72, "RPBE": 4.77, "rev-vdW-DF2": 5.21, "HSE06": 5.53}, "methods_on_the_sign": "they agree", "bonds_cut": {"Ge–Si": 3}, "atoms_tried": 8, "largest_move_of_the_rest_Å": 0.72}, {"leaves_as": "Ge(g)", "its_unpaired_electrons_in_r²SCAN+rVV10": 2, "energy_eV": {"r²SCAN+rVV10": 5.24, "RPBE": 4.19, "rev-vdW-DF2": 4.74, "HSE06": 4.98}, "methods_on_the_sign": "they agree", "bonds_cut": {"Ge–Ge": 3, "Ge–Si": 1}, "net_bonds_gained_by_the_rest": {"Ge–Si": 1}, "atoms_tried": 8, "largest_move_of_the_rest_Å": 2.6}]}, "the_modified_layer": {"about": "All in r²SCAN+rVV10, as means over each group. For the surface's own atoms, two numbers are the values before and after the modification. Bonds are judged by distance. A back bond joins two of the starting surface's atoms, other than H and terminal groups, and counts as broken once it's 25% longer or another atom has gone into it. ICOHP (more negative for a stronger covalent bond, and not a bond energy) and the bond order ICOBI come from our DFT code's own, still provisional projection, and compare only between bonds of the same elements. Bader's charges are left out where their basins are in doubt. Löwdin's depend on the projection, and show only trends.", "added_atoms": [{"atoms": "11 Br, bonded to 1 Si", "height_over_those_Å": 1.08, "Bader_charge_e": -0.67, "Löwdin_charge_e": -0.13, "Br–Si": {"length_Å": 2.231, "range_Å": [2.2, 2.27], "ICOHP_eV": -6.23, "ICOBI": 0.9}}, {"atoms": "1 Br, bonded to 1 Ge", "height_over_those_Å": 2.04, "Bader_charge_e": -0.46, "Löwdin_charge_e": -0.2, "Br–Ge": {"length_Å": 2.338, "ICOHP_eV": -5.51, "ICOBI": 0.88}}], "lowest_and_highest_added_atom_over_the_starting_top_Å": [-0.38, 5.58], "mean_distance_to_the_nearest_like_added_atom_Å": {"Br": 3.47}, "the_surface's_atoms": [{"atoms": "1 Ge, bonded to 1 Br of the added atoms", "rise_Å": -0.48, "Bader_charge_e": [0.03, 0.24], "change_of_Löwdin_charge_e": 0.32, "back_bonds_an_atom": {"before": 3.0, "kept": 3.0}, "kept_back_bonds": {"to": "Ge, Si", "length_Å": [2.49, 2.425], "ICOHP_eV": [-4.73, -5.18], "ICOBI": [0.894, 0.862]}}, {"atoms": "2 Si, bonded to 1 Br of the added atoms", "rise_Å": 0.27, "Bader_charge_e": [0.06, 0.65], "change_of_Löwdin_charge_e": 0.13, "back_bonds_an_atom": {"before": 3.5, "kept": 3.0, "broken": 0.5}, "kept_back_bonds": {"to": "Ge, Si", "length_Å": [2.37, 2.411], "ICOHP_eV": [-5.51, -5.16], "ICOBI": [0.947, 0.861]}}, {"atoms": "2 Si, bonded to 2 Br of the added atoms", "rise_Å": 0.9, "Bader_charge_e": [0.04, 1.23], "change_of_Löwdin_charge_e": 0.35, "back_bonds_an_atom": {"before": 3.5, "kept": 1.0, "broken": 2.5, "new": {"Si": 0.5, "Ge": 0.5}}, "kept_back_bonds": {"to": "Ge, Si", "length_Å": [2.393, 2.378], "ICOHP_eV": [-5.42, -5.43], "ICOBI": [0.985, 0.877]}}, {"atoms": "1 lifted Si, bonded to 2 Br of the added atoms", "rise_Å": 2.92, "Bader_charge_e": [0.03, 1.39], "change_of_Löwdin_charge_e": 0.23, "back_bonds_an_atom": {"before": 3.0, "kept": 0.0, "broken": 3.0, "new": {"Ge": 1.0, "Si": 1.0}}}, {"atoms": "1 lifted Si, bonded to 3 Br of the added atoms", "rise_Å": 4.7, "Bader_charge_e": [0.21, 2.0], "change_of_Löwdin_charge_e": 0.41, "back_bonds_an_atom": {"before": 3.0, "kept": 0.0, "broken": 3.0, "new": {"Si": 1.0}}}], "broken_back_bonds_in_the_cell": 12}, "levels_eV": {"about": "The edges are the highest filled and lowest empty levels on the mesh, from the vacuum over the top face. The whole slab's are often states of its untreated back, so the upper half's take only levels with a third or more of their weight above about the starting slab's middle, and can jump by 1 eV or more as a level crosses that share. They are a thin slab's, which may be surface states, and aren't the bulk's ionisation energy or electron affinity.", "edges": {"r²SCAN+rVV10": {"before": {"whole_slab": [-5.28, -4.82], "upper_half": [-5.28, -4.82]}, "after": {"whole_slab": [-5.64, -4.66], "upper_half": [-5.64, -4.66]}}, "HSE06": {"before": {"whole_slab": [-5.42, -4.61], "upper_half": [-5.42, -4.61]}, "after": {"whole_slab": [-5.83, -4.51], "upper_half": [-5.83, -4.51]}}}, "rise_of_the_vacuum_level_over_the_held_atoms'_potential": {"r²SCAN+rVV10": 0.38, "RPBE": 0.42, "rev-vdW-DF2": 0.44, "HSE06": 0.47}}, "other_structures": {"others_that_r²SCAN+rVV10_relaxed_to_within_0.01_to_0.2_eV_a_cell": 2, "some_with_other_sites_or_bonds (which needn't be the next lowest)": [{"r²SCAN+rVV10_energy_above_this_one_eV_a_cell": 0.33, "added_atoms": "11 Br bonded to 1 Si; 1 Br bonded to 1 Si, with at least one of those over 0.6 Å above it. Broken bonds of the surface's own: 12. New ones: 9."}, {"r²SCAN+rVV10_energy_above_this_one_eV_a_cell": 0.71, "added_atoms": "9 Br bonded to 1 Si; 2 Br bonded to 1 Ge; 1 Br bonded to 1 Ge and 1 Si. Broken bonds of the surface's own: 7. New ones: 4."}]}, "structure": {"about": "Relaxed in r²SCAN+rVV10, in Cartesian Å, and without its 48 deepest atoms.", "cell": [[11.067, 0.0, 0.0], [0.0, 11.067, 0.0], [0.0, 0.0, 29.0]], "added": ["Br 6.40 4.97 17.12", "Br 7.98 7.84 15.77", "Br 9.33 4.52 15.11", "Br 4.09 6.28 14.18", "Br 5.90 3.08 13.87", "Br 4.59 0.04 13.35", "Br 2.21 2.98 13.09", "Br 0.98 10.11 12.89", "Br 9.53 6.88 12.51", "Br 7.09 9.38 12.49", "Br 9.66 1.51 12.43", "Br 3.40 8.25 11.16"], "others": ["Si 7.49 5.74 15.35", "Si 5.98 5.29 13.56", "Si 11.05 0.15 11.25", "Si 4.91 0.64 11.21", "Ge 6.16 5.27 11.16", "Si 8.43 8.25 11.13", "Ge 3.19 2.39 11.05", "Ge 8.04 3.62 10.69", "Ge 0.93 6.43 10.27", "Ge 6.88 1.52 10.00", "Ge 4.24 4.25 9.91", "Ge 9.79 9.71 9.90", "Si 4.25 9.86 9.82", "Si 1.40 1.39 9.81", "Si 7.01 7.00 9.77", "Ge 10.09 4.56 9.75", "Ge 2.62 5.57 8.61", "Ge 0.08 8.14 8.59", "Ge 8.29 0.05 8.58", "Si 5.58 8.40 8.52", "Si 2.68 10.99 8.46", "Si 0.05 2.79 8.45", "Ge 5.51 2.80 8.41", "Si 8.29 5.57 8.38"]}, "beyond_DFT": {"method": "The RPA is exact exchange and the random-phase approximation's correlation on PBEsol's orbitals, in our DFT code, as single points without spin on the r²SCAN+rVV10 structures, and rSE adds renormalised single excitations. The slabs have one shifted k-point, or 2×2 where that needed a large correction, and 10 Å or more of vacuum, and the response a cutoff of 200 eV, with our DFT code's own corrections for the mesh and that cutoff. A 2×2 mesh moved three such energies by at most 2%, and six with large corrections by 1 to 22% (about 0.02 eV at most). 400 eV moved three on Si(100) by about 1%. These values haven't been checked against measurements.", "k_mesh": "1×1", "reaction": "1/2 Br₂(g) → Br(surface)", "mean_from_the_starting_surface_eV": {"RPA": -1.67, "RPA+rSE": -1.75}}, "run_times": ["r²SCAN+rVV10 relaxation of the starting surface in our DFT code, with other functionals' single points (72 atoms): 2,432 s on 16 vCPUs (Intel Xeon).", "r²SCAN+rVV10 relaxations of a gas in our DFT code, with other functionals' single points, 10 runs (1 to 5 atoms): 29 to 864 s each on 8 vCPUs (AMD EPYC, Intel Xeon).", "relaxations with the treatment undone, on the learned potential PET-MAD-S (1.6): 23 s on 16 vCPUs (AMD EPYC 9755).", "r²SCAN+rVV10 relaxations of the surfaces that products leave behind, in our DFT code, with other functionals' single points (71 atoms): 6,464 s on 16 vCPUs (AMD EPYC).", "HSE06 single points in our DFT code, from r²SCAN+rVV10's states (71 atoms): 4,249 s on 32 vCPUs (AMD EPYC 9755).", "basin hopping on the learned potentials PET-MAD-XS and PET-MAD-S (1.6), 4 runs (84 atoms): 1,377 to 2,690 s each on 16 vCPUs (AMD EPYC, Intel Xeon).", "random changes to structures, with no calculation: 5 s on 4 vCPUs (AMD EPYC).", "relaxations with a learned potential, and not DFT, 5 runs (84 atoms): 1 to 19 s each on one shared H100.", "r²SCAN+rVV10 relaxations of a coverage's candidates in our DFT code, with other functionals' single points, 3 runs (84 atoms): 865 to 5,080 s each on 16 vCPUs (AMD EPYC, Intel Xeon, Intel Xeon 6975P-C).", "r²SCAN+rVV10 relaxations of the surfaces that products leave behind, in our DFT code, with other functionals' single points, 2 runs (80 to 82 atoms): 4,637 to 9,245 s each on 32 vCPUs (AMD EPYC 9755, Intel Xeon Platinum 8488C).", "HSE06 single points in our DFT code, from r²SCAN+rVV10's states, 2 runs (82 to 84 atoms): 50 to 153 s each on one H100.", "the RPA on PBEsol's orbitals, in our DFT code, 3 runs (2 to 84 atoms): 18 to 85 s each on one H100."]}